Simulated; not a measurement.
{"formula": "Zn2GeSiP4", "space_group": "I-4", "property": "lattice thermal conductivity", "of": {"temperature_K": 600}, "method": {"name": "the phonons' Boltzmann equation with three-phonon, four-phonon and isotope scattering, and wave-like tunnelling between branches, on forces from r²SCAN", "program": "The DFT code, phono3py 4.13 and FourPhonon 1.3, with our own scripts for the force constants", "known_error": "In our test of r²SCAN near 300 K on 44 crystals that are bonded in three dimensions, it lay typically 13% above single crystals' measured values and 50% above polycrystals', and one in ten was off by a factor of 2."}, "notes": ["Ge and Si are ordered here on sites with like surroundings, over which a real sample may mix them at random. The conductivity is the ordered model's. Scattering by disorder is left out, so the disordered alloy's may be several times lower, above all where it mixes unlike masses.", "The conductivity is a mean over directions, for the perfect lattice as it is at 0 K, whether or not that survives to this temperature.", "The force constants were fitted to the forces in 178 randomly displaced supercells, with Born charges found by perturbation theory with r²SCAN.", "The strongest bonds set the cubic forces' share, which says little of a loosely held atom.", "The carriers' medians are weighted by the heat that each mode carries, and that of the free path needn't be the product of the other two. These medians follow whichever modes still carry the heat, so more scattering can raise them.", "Branches are counted from the lowest at each wavevector.", "The phonons' mesh has 1,210 wavevectors, and a listed mode's share of the heat is that of all its equivalent wavevectors together. The modes nearest Γ also stand for the longer waves that the mesh misses, so their shares, and those of the lowest frequencies, depend on the mesh.", "Tunnelling between branches is in the conductivity, and is left out of the shares of the heat and of the medians.", "The grains' walls are taken to scatter every phonon. The values by axis within one grain have the bulk crystal's tunnelling.", "An element's sites are numbered in the order in which the structure lists them.", "Wavevectors q are in the reciprocal axes of the conventional cell.", "The remaining notes are on the crystal's structure and ground state.", "The gap in r²SCAN is typically 20 to 30% too narrow, by our tests."], "structure": {"cell": {"a": 5.413, "c": 10.595}, "sites": [["Zn", "2a", 0, 0, 0], ["Zn", "2c", 0, 0.5, 0.25], ["Ge", "2b", 0, 0, 0.5], ["Si", "2d", 0, 0.5, 0.75], ["P", "8g", 0.2395, 0.2563, 0.6277]], "relaxed_in": "r²SCAN", "starting_structure": "a calculated one from the Open Quantum Materials Database"}, "values": {"conductivity_W_per_m_K": 14, "conductivity_by_axis_W_per_m_K": {"a": 14, "b": 14, "c": 13}, "isotopically_pure_conductivity_W_per_m_K": 14, "conductivity_in_100_nm_grains_W_per_m_K": 4.9, "conductivity_by_axis_within_one_100_nm_grain_W_per_m_K": {"a": 5.1, "b": 5.1, "c": 4.7}, "frequency_below_which_heat_is_carried_in_100_nm_grains_cm-1": {"50%": 71, "90%": 148}, "percent_of_heat_by_the_lowest_three_branches_in_100_nm_grains": 78, "lattice_thermal_diffusivity_mm2_per_s": 6.7, "isochoric_heat_capacity_MJ_per_m3_K": 2.05, "heat_carriers": {"median_free_path_nm": 270, "median_speed_km_per_s": 3.4, "median_lifetime_ps": 65, "percent_of_heat_capacity_that_carries_half_the_heat": 0.35}, "frequency_below_which_heat_is_carried_cm-1": {"50%": 50, "90%": 92}, "percent_of_heat_by_frequency_cm-1": {"0 to 40": 37, "40 to 60": 28, "60 to 80": 19, "80 to 100": 8, "100 to 120": 2, "120 to 140": 2, "over 140": 4}, "percent_of_heat_by_branch": {"1": 38, "2": 28, "3": 25, "4": 1, "5": 2, "6": 1, "7 to 24": 5}, "modes_that_carry_the_most_heat": [{"branch": 3, "at": "q = (1/11, 0, 0)", "equivalent_wavevectors": 4, "frequency_cm-1": 34, "speed_km_per_s": 6.1, "lifetime_ps": 170, "percent_of_heat": 7.2}, {"branch": 1, "at": "q = (1/11, 0, 1/5)", "equivalent_wavevectors": 8, "frequency_cm-1": 26, "speed_km_per_s": 3.0, "lifetime_ps": 290, "percent_of_heat": 5.5}, {"branch": 3, "at": "q = (1/11, 0, 1/5)", "equivalent_wavevectors": 8, "frequency_cm-1": 55, "speed_km_per_s": 6.2, "lifetime_ps": 60, "percent_of_heat": 4.8}, {"branch": 3, "at": "q = (0, 0, 1/5)", "equivalent_wavevectors": 2, "frequency_cm-1": 37, "speed_km_per_s": 5.8, "lifetime_ps": 140, "percent_of_heat": 3.2}, {"branch": 2, "at": "q = (1/11, 0, 0)", "equivalent_wavevectors": 4, "frequency_cm-1": 25, "speed_km_per_s": 4.2, "lifetime_ps": 160, "percent_of_heat": 3.2}, {"branch": 1, "at": "q = (1/11, 1/11, 0)", "equivalent_wavevectors": 4, "frequency_cm-1": 25, "speed_km_per_s": 3.1, "lifetime_ps": 320, "percent_of_heat": 3.2}, {"branch": 2, "at": "q = (1/11, 0, 1/5)", "equivalent_wavevectors": 8, "frequency_cm-1": 36, "speed_km_per_s": 4.1, "lifetime_ps": 75, "percent_of_heat": 2.7}, {"branch": 2, "at": "q = (1/11, 1/11, 1/5)", "equivalent_wavevectors": 8, "frequency_cm-1": 35, "speed_km_per_s": 3.3, "lifetime_ps": 140, "percent_of_heat": 2.7}], "heat_capacity_weighted_anharmonic_linewidth_percent_of_frequency": 1.7, "cubic_forces_at_classical_thermal_displacements_percent_of_harmonic": 22, "four_phonon_percent_of_heat_carrying_phonons_scattering": 12, "tunnelling_percent_of_conductivity": 1}, "ground_state": {"method": "r²SCAN", "program": "dft", "energy_above_hull_meV_per_atom": 0, "magnetic_order": "none"}, "notes_on_the_results": {"notes": ["The conductivity would be 13% higher without four-phonon scattering, and 1% lower in the relaxation-time approximation.", "Our own correction for the longest sound waves, which phono3py's mesh samples poorly, gives 17% of the conductivity.", "Tunnelling isn't calculated again for the mean values without four-phonon scattering, with one isotope of each element and in grains, but is held at 0.16 W/(m K).", "By the fitted force constants, the lowest optical mode at Γ is 106 cm⁻¹, moving the atoms mostly perpendicular to c, with 69% of its kinetic energy on Zn (42% on Zn2 and 28% on Zn1) and 20% on P; and the lowest mode of the waves that double the cell, at q = (1/2, 1/2, 0), is 83 cm⁻¹, moving the atoms mostly perpendicular to c, with 51% of its kinetic energy on Zn (45% on Zn1), 25% on P and 24% on Ge.", "A separate calculation of its harmonic spectrum, by frozen waves, found no imaginary mode at its own wavevectors."]}, "run_times": {"this_property": ["Drawing of randomly displaced supercells: 2 s on 4 vCPUs (AMD EPYC).", "r²SCAN single point, 78 runs: from 7 s (40 atoms, 9 k-points) to 19 s (40 atoms, 24 k-points) on 16 vCPUs (AMD EPYC), summing to 13 min.", "r²SCAN single point, 104 runs: from 10 s (24 atoms, 12 k-points) to 32 s (32 atoms, 12 k-points) on 4 vCPUs (AMD EPYC), summing to 33 min.", "r²SCAN DFPT permittivity and Born charges with their ground state (8 atoms, 5×5×5 k-mesh, further k-points of its own for the field's response): 12 s on 16 vCPUs (AMD EPYC).", "phono3py and FourPhonon, phonon Boltzmann transport with three-phonon scattering and randomly sampled four-phonon processes, after a fit of force constants to given forces (8 atoms, 1,210 three-phonon q-points): 2.6 min on 16 vCPUs (Intel Xeon).", "Together these used 6.4 vCPU-hours."]}}